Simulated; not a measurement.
{"material": "amorphous In₅₁Ge₂₂Si₁₄Zn₁₃ oxide", "nominal_atomic_percent": {"Ge": 8.41, "In": 19.5, "O": 61.76, "Si": 5.35, "Zn": 4.97}, "how_its_cells_were_made": "The learned potential PET-MAD-S 1.6 cooled 6 melts of about 102 atoms (starting temperature 3100 to 3700 K) at 68 to 82 K/ps, with its pressure corrected to DFT's, to 45% of their starting temperature, and then to 300 K in a few ps. VASP, in r²SCAN+rVV10 without spin, then relaxed each glass's atoms and volume at 0 K. Springs kept the hot anions from pairing. So fast a quench leaves more disorder than a real glass has, and the composition may really crystallise or unmix.", "cell": "Number 1 of 6. One cell's values scatter about the glass's.", "atoms_in_the_cell": {"Ge": 9, "In": 20, "O": 63, "Si": 5, "Zn": 5}, "structure": {"method": "A learned potential's quench, last relaxed in r²SCAN+rVV10 by our DFT code.", "cubic_cell_side_angstrom": 10.918, "positions_angstrom": {"Ge": [[1.72, 9.45, 9.57], [8.32, 4.47, 6.56], [1.28, 4.46, 2.76], [3.27, 1.42, 9.32], [9.94, 8.27, 7.02], [4.61, 3.98, 2.99], [7.95, 1.37, 5.92], [3.97, 10.5, 0.87], [5.23, 6.23, 10.85]], "In": [[8.65, 6.15, 9.43], [0.76, 9.71, 4.02], [6.27, 0.82, 3.08], [6.47, 8.6, 5.77], [0.52, 0.61, 7.11], [6.86, 3.81, 0.81], [8.28, 10.06, 8.55], [6.86, 8.61, 0.4], [10.2, 8.95, 0.51], [6.68, 0.93, 10.61], [5.87, 3.84, 8.33], [2.07, 7.59, 1.38], [2.94, 8.93, 6.29], [8.61, 3.95, 3.5], [6.29, 6.56, 3.46], [5.18, 0.68, 6.54], [2.9, 1.34, 3.63], [1.44, 6.46, 7.41], [0.35, 3.53, 8.55], [2.85, 4.52, 10.52]], "O": [[8.28, 1.98, 4.09], [5.82, 7.1, 1.48], [6.5, 10.02, 9.63], [8.68, 8.16, 10.11], [3.39, 6.37, 0.37], [9.02, 4.15, 1.48], [0.69, 8.98, 2.05], [10.16, 6.78, 7.94], [4.89, 9.52, 7.01], [1.04, 5.46, 5.66], [8.87, 0.19, 10.36], [7.51, 5.21, 7.92], [4.67, 4.2, 1.24], [2.6, 8.66, 4.2], [3.36, 9.46, 10.37], [4.7, 4.96, 9.62], [9.86, 3.81, 7.0], [6.61, 4.54, 2.94], [5.09, 8.2, 4.15], [7.22, 0.67, 7.46], [7.58, 8.12, 4.06], [8.46, 9.07, 1.74], [0.83, 4.27, 1.02], [7.05, 5.61, 10.73], [9.57, 9.86, 3.95], [0.85, 0.88, 3.62], [2.18, 2.64, 9.91], [5.75, 10.38, 1.29], [1.69, 5.05, 8.85], [4.41, 10.64, 3.78], [1.51, 6.16, 2.87], [3.41, 6.83, 6.38], [10.83, 3.79, 3.67], [9.95, 4.45, 10.01], [2.72, 3.52, 3.11], [2.07, 8.41, 8.13], [9.77, 7.19, 3.11], [4.47, 0.86, 10.46], [2.27, 0.12, 8.59], [0.47, 10.59, 10.5], [6.74, 0.2, 5.07], [4.4, 5.37, 4.16], [10.33, 9.73, 7.97], [4.52, 4.43, 6.68], [9.66, 0.98, 6.01], [4.39, 2.09, 8.09], [4.94, 2.37, 3.51], [8.17, 8.59, 6.99], [0.96, 8.06, 10.46], [6.02, 6.49, 5.8], [1.33, 2.62, 6.87], [1.61, 10.41, 5.85], [3.68, 8.92, 1.89], [7.22, 3.03, 6.37], [6.86, 2.82, 9.83], [7.12, 1.85, 1.51], [10.55, 1.56, 8.8], [10.39, 2.13, 0.42], [5.61, 7.61, 9.82], [3.57, 1.5, 5.62], [0.13, 8.1, 5.7], [8.57, 5.29, 5.05], [2.9, 0.68, 1.64]], "Si": [[4.54, 5.81, 5.8], [10.33, 0.92, 10.26], [8.91, 8.54, 3.25], [10.25, 3.75, 0.53], [3.98, 9.12, 3.48]], "Zn": [[0.32, 3.7, 5.58], [9.96, 1.03, 3.96], [3.18, 3.06, 6.62], [0.08, 6.55, 4.4], [4.84, 9.11, 8.98]]}}, "density": {"method": "The volume that VASP's r²SCAN+rVV10 gave after the learned potential's quench.", "known_error": "It was 4% from the measured density (root mean square) in 45 oxide glasses and dense films.", "g_per_cm3": 5.65}, "thermal_conductivity": {"method": "Calculated by the harmonic theory of Allen and Feldman, in r²SCAN+rVV10 without spin, by our plane-wave PAW DFT code. That relaxed the cell's atoms again at its volume, to 0.003 eV/Å, and found its force constants by perturbation theory, at 500 eV and Γ. They were interpolated to 4×4×4 wavevectors, with the long-ranged forces of the Born charges. A mode's diffusivity sums its couplings to the others by the heat flux, and we gave that sum's delta function a Gaussian's standard deviation of 1.1 meV, which is four spacings of the lower half of the modes. The modes have Bose–Einstein statistics, and the structure is frozen at every temperature. Anharmonicity, the long free paths of sound waves, any electrons' heat and a film's interfaces are left out.", "known_error": "It usually reads low, and it failed its check on films. For about 55 bulk oxide glasses at room temperature, it gave a median 0.8 of the measured value, and 0.65 to 1.1 for eight in ten. About a quarter of those were measured as diffusivities, which we multiplied by our own heat capacities. For 19 oxide and nitride films the median was 0.8 too, but that range was 0.5 to 1.6, and it predicted the changes between one laboratory's films no better than assuming none. In–Zn and In–Ga–Zn oxides read 0.45 to 0.75, and no oxide of Hf or Zr could be checked. Other temperatures are nearly unchecked, and the cold values can be much lower still, as Si₃N₄'s was at 100 K.", "at_300_k_w_per_m_k": 0.68, "along_x_y_and_z_at_300_k_w_per_m_k": [0.699, 0.657, 0.683], "by_temperature_w_per_m_k": {"100 K": 0.4, "150 K": 0.516, "200 K": 0.592, "250 K": 0.644, "300 K": 0.68, "400 K": 0.724, "500 K": 0.748, "600 K": 0.762}}, "dielectric_response": {"method": "Perturbation theory in r²SCAN+rVV10 by our DFT code, on a shifted 2×2×2 mesh, with the ions' part from the harmonic modes at Γ. One soft mode can dominate that part in a cell.", "known_error": "These weren't themselves checked against measurements. In 356 oxide cells both constants were a median 2% above those of a method in VASP, whose static constant erred by about 25% against measured oxides. That one was 1.6 to 1.8 times too high for five of nine films with much La or Zr, and only 0.4 to 0.6 of the four highest measured constants, those of Nb₂O₅, SrTa₂O₆, LaLuO₃ and a bismuth borate.", "electronic_dielectric_constant": 3.78, "static_dielectric_constant": 11.5, "mean_born_charges_e": {"Ge": 3.52, "In": 3.29, "O": -1.97, "Si": 3.35, "Zn": 2.06}}, "run_times": ["r²SCAN+rVV10 relaxation, perturbation theory with a field and Allen–Feldman sums in our DFT code (102 atoms): 619 s on 16 vCPUs (AMD EPYC)."]}